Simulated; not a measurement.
{"formula": "C19H14FN3O3", "space_group": "P-1", "property": "orbital make-up of the electronic states", "method": {"name": "r²SCAN+rVV10, with Löwdin's projections of the states", "program": "our DFT code", "known_error": "In our tests on 61 crystals, our DFT code and VASP agreed within 0.05 eV on a centre and 1 point on a share nine times in ten, but another choice of orbitals often changes a share by 10 to 60% of itself, and typically moves a centre by 0.1 eV, or by 0.3 for an early metal's d and 0.7 for a metal's p."}, "notes": ["Our DFT code projects the states on free atoms' orbitals, made orthogonal by Löwdin's method, and our own script averages over energy, so counts and shares are approximate.", "A shell's centre is the mean energy of the middle 80% of its filled states, over all its element's atoms, and its marks are the means around their 10% and 90% points. Its count includes its share of the bonds, so a formally empty shell has one too.", "What a shell has below the lowest energy that is counted, as in the 2s bands of N, O and F, is left out, so its count can be short.", "Energies are from the valence-band top, and states are counted down to −12 eV. A shell may have gaps between its marks, so its centre is a mean and needn't be a level. Weight in a distant band can pull a mark far out, and the centre too.", "The shares of the highest filled and the lowest empty state are means over any states that are degenerate with them. Those within 0.3 eV can differ, since a flatter band nearby can outweigh that state.", "The rest of the states lies in shells that aren't named, such as most elements' outer s, or in no orbital, as between the atoms.", "The remaining notes are on the crystal's structure and ground state.", "In a crystal of molecules, the gap in r²SCAN+rVV10 was typically 35 to 45% narrower than by G₀W₀ in our tests."], "structure": {"cell": {"a": 7.484, "b": 8.464, "c": 12.895, "alpha": 82.02, "beta": 74.95, "gamma": 80.62}, "sites": [["C", "2i", 0.0346, 0.4737, 0.3171], ["C", "2i", 0.0413, 0.2264, 0.7108], ["C", "2i", 0.0853, 0.3739, 0.7123], ["C", "2i", 0.1429, 0.0731, 0.7438], ["C", "2i", 0.1415, 0.3939, 0.2153], ["C", "2i", 0.1604, 0.514, 0.381], ["C", "2i", 0.1681, 0.2268, 0.2173], ["C", "2i", 0.1757, 0.0436, 0.8469], ["C", "2i", 0.2002, 0.6707, 0.3775], ["C", "2i", 0.2106, 0.4871, 0.1196], ["C", "2i", 0.2101, 0.9573, 0.6708], ["C", "2i", 0.2489, 0.389, 0.7431], ["C", "2i", 0.2616, 0.1585, 0.1235], ["C", "2i", 0.2789, 0.9001, 0.8757], ["C", "2i", 0.3018, 0.4147, 0.0264], ["C", "2i", 0.3157, 0.8153, 0.6994], ["C", "2i", 0.3287, 0.2482, 0.0271], ["C", "2i", 0.3511, 0.7871, 0.8016], ["C", "2i", 0.375, 0.8799, 0.3963], ["H", "2i", 0.0559, 0.6105, 0.6315], ["H", "2i", 0.1179, 0.1512, 0.2904], ["H", "2i", 0.1195, 0.1324, 0.9041], ["H", "2i", 0.183, -0.0175, 0.5912], ["H", "2i", 0.1916, 0.6173, 0.117], ["H", "2i", 0.2554, 0.9717, 0.4173], ["H", "2i", 0.3044, 0.8774, 0.9557], ["H", "2i", 0.3525, 0.4871, 0.9517], ["H", "2i", 0.3721, 0.7266, 0.6421], ["H", "2i", 0.4034, 0.6295, 0.4534], ["H", "2i", 0.4008, 0.19, 0.9552], ["H", "2i", 0.4353, 0.6766, 0.8228], ["H", "2i", 0.4412, 0.903, 0.3105], ["H", "2i", 0.4747, 0.8856, 0.4433], ["O", "2i", 0.1094, 0.7942, 0.325], ["O", "2i", 0.1933, 0.2524, 0.4491], ["O", "2i", 0.3569, 0.4143, 0.4909], ["N", "2i", 0.2403, 0.3892, 0.4417], ["N", "2i", 0.3207, 0.7192, 0.4206], ["N", "2i", 0.3836, 0.407, 0.766], ["F", "2i", 0.2898, -0.0042, 0.1265]], "relaxed_in": "r²SCAN+rVV10", "starting_structure": "a measured one from the Crystallography Open Database"}, "values": {"filled_shells": {"C 2p": {"electrons_per_atom": 2.7, "centre_eV": -4.81, "lower_mark_eV": -9.4, "upper_mark_eV": -0.8}, "H 1s": {"electrons_per_atom": 0.7, "centre_eV": -5.56, "lower_mark_eV": -9.5, "upper_mark_eV": -2.9}, "O 2p": {"electrons_per_atom": 4.2, "centre_eV": -3.91, "lower_mark_eV": -8.3, "upper_mark_eV": -1.0}, "N 2p": {"electrons_per_atom": 2.9, "centre_eV": -4.96, "lower_mark_eV": -8.6, "upper_mark_eV": -1.4}, "F 2p": {"electrons_per_atom": 5.3, "centre_eV": -5.71, "lower_mark_eV": -9.1, "upper_mark_eV": -2.9}}, "shares_within_0.3_eV_of_the_valence_band_top_percent": {"C 2p": 54, "O 2p": 20, "N 2p": 19, "H 1s": 4, "F 2p": 1, "the rest": 2}, "shares_within_0.3_eV_of_the_conduction_band_bottom_percent": {"C 2p": 35, "N 2p": 33, "O 2p": 26, "H 1s": 2, "the rest": 3}, "shares_of_the_highest_filled_state_percent": {"C 2p": 49, "N 2p": 26, "O 2p": 18, "H 1s": 4, "the rest": 2}, "shares_of_the_lowest_empty_state_percent": {"C 2p": 36, "N 2p": 35, "O 2p": 24, "H 1s": 2, "the rest": 3}}, "ground_state": {"method": "r²SCAN+rVV10", "program": "our DFT code", "energy_above_hull_meV_per_atom": 359, "magnetic_order": "none"}, "notes_on_the_results": {"notes": ["The remaining notes are on the crystal's structure and ground state.", "Its volume ends 7% smaller than in the measured structure from which it began. The calculation leaves out thermal and zero-point expansion."]}, "run_times": {"this_property": ["Our DFT code, r²SCAN+rVV10 single point with density of states (80 atoms, 36 k-points, 280-point k-mesh for the density of states): 7.5 min on 16 vCPUs (Intel Xeon)."]}}